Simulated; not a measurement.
{"formula": "C19H13BrO3S", "space_group": "P-1", "property": "point defect", "of": {"defect": "N on O's site", "site": ["O", "2i", 0.2828, 0.7166, 0.0065]}, "method": {"name": "DD-RSH-CAM supercell at one k-point, with the atoms held where r²SCAN+rVV10 left them after a search in PBEsol, and corrected for its size", "program": "VASP 6.6.1, with our DFT code for the band gap and the permittivities, and pydefect 0.10.1 for the correction", "known_error": "Four deep acceptors' levels were 0.4 to 1.2 eV deeper than measured."}, "notes": ["Charges from +1 to −1 were calculated, in a supercell of 148 atoms whose images lie 11.6 Å apart. There, at one mean-value k-point, away from Γ, VASP relaxed 13 defect structures with PBEsol, and then, with r²SCAN+rVV10, the best at each charge that the defect held. A relaxation stops, often at its first step in the second functional, once it is predicted to gain under 4 meV more in the first or 8 meV in the second, and that gain is counted. One that runs out of steps may have up to 50 meV left. The size correction (after Kumagai and Oba) uses a static permittivity of 2.8 to 3.9 by axis. Of three sites it is on the one that is lowest at a charge of −1, by 1.96 and 1.99 eV in PBEsol. Its other charges were started only there, and on another site its levels may differ.", "Only the nearest neighbours are listed, so longer bonds may be left out.", "In our tests on nine oxides of Zn, Cd or main-group metals, DD-RSH-CAM's gap was always wider than the measured one, by 0.7 eV on average. So this gap may be too wide, and levels may lie nearer one edge or both than is given.", "The remaining notes are on the crystal's structure and ground state.", "In a crystal of molecules, the gap in r²SCAN+rVV10 was typically 35 to 45% narrower than by G₀W₀ in our tests."], "caution": "Some of these results are doubtful; see the notes after them.", "structure": {"cell": {"a": 6.767, "b": 10.85, "c": 11.089, "alpha": 109.08, "beta": 103.18, "gamma": 91.89}, "sites": [["C", "2i", 0.0184, 0.2287, 0.4026], ["C", "2i", 0.1022, 0.1244, 0.4335], ["C", "2i", 0.1275, 0.3526, 0.4481], ["C", "2i", 0.1948, 0.1844, 0.9051], ["C", "2i", 0.1905, 0.3677, 0.8227], ["C", "2i", 0.2157, 0.1342, 0.0056], ["C", "2i", 0.2141, 0.321, 0.9301], ["C", "2i", 0.2123, 0.4989, 0.8425], ["C", "2i", 0.2583, 0.221, 0.1365], ["C", "2i", 0.2572, 0.4096, 0.064], ["C", "2i", 0.2566, 0.5835, 0.973], ["C", "2i", 0.2795, 0.355, 0.1649], ["C", "2i", 0.2762, 0.5469, 0.0838], ["C", "2i", 0.3023, 0.1442, 0.5092], ["C", "2i", 0.3134, 0.6715, 0.1922], ["C", "2i", 0.3176, 0.7694, 0.1388], ["C", "2i", 0.3264, 0.3724, 0.5253], ["C", "2i", 0.3493, 0.9142, 0.1909], ["C", "2i", 0.4138, 0.2677, 0.554], ["H", "2i", 0.0165, 0.0281, 0.398], ["H", "2i", 0.062, 0.4322, 0.4211], ["H", "2i", 0.1632, 0.119, 0.8033], ["H", "2i", 0.1528, 0.2964, 0.7235], ["H", "2i", 0.1988, 0.0288, 0.9835], ["H", "2i", 0.1953, 0.5376, 0.7628], ["H", "2i", 0.2023, 0.9538, 0.1872], ["H", "2i", 0.2741, 0.1829, 0.2169], ["H", "2i", 0.3099, 0.4197, 0.2661], ["H", "2i", 0.37, 0.0618, 0.5292], ["H", "2i", 0.4128, 0.4686, 0.5603], ["H", "2i", 0.4265, 0.9481, 0.1293], ["H", "2i", 0.4397, 0.9528, 0.2924], ["O", "2i", 0.228, 0.602, 0.3802], ["O", "2i", 0.2526, 0.8382, 0.402], ["O", "2i", 0.2828, 0.7166, 0.0065], ["S", "2i", 0.3256, 0.7112, 0.3598], ["Br", "2i", 0.2482, 0.7976, 0.7089]], "relaxed_in": "r²SCAN+rVV10", "starting_structure": "a measured one from the Crystallography Open Database"}, "values": {"host_band_gap_eV": 4.79, "stable_charges": [0, -1], "further_charges_may_be_stable": true, "transition_levels": [{"charges": "0/-1", "above_valence_band_eV": 2.17, "below_conduction_band_eV": 2.62}]}, "ground_state": {"method": "r²SCAN+rVV10", "program": "our DFT code", "energy_above_hull_meV_per_atom": 237, "magnetic_order": "none"}, "notes_on_the_results": {"notes": ["VASP then ran DD-RSH-CAM on three of the defect's structures and on the perfect cell, with the atoms held. Those are the states that were stable in r²SCAN or might become so, and the hybrid hasn't tested any other charge. The valence-band top is the perfect cell's highest level, moved by r²SCAN's step from its k-point to the true top, and the gap of 4.8 eV is DD-RSH-CAM's by our DFT code. DD-RSH-CAM's share of exact exchange falls from 100% at short range to 32% at long range, which is the inverse of the crystal's electronic permittivity, and is half way between at 0.4 Å.", "A charge of +1 isn't counted, since its last carriers may belong to the host, and stay near the defect only in so small a cell. But it may be a real state of the defect.", "As the Fermi level rises through the gap, the defect's charge seems to go from +1 to 0, then −1. (+1/0) isn't settled, and came out 0.20 eV above the valence-band top and 4.59 eV below the conduction-band bottom. (0/−1) lies 2.17 eV above the valence-band top and 2.62 eV below the conduction-band bottom.", "Counting from the valence-band top, the study from r²SCAN+rVV10's energies, in HSE06's gap of 3.5 eV, has (0/−1) at 1.49 eV. That puts (0/−1) 2.03 eV below HSE06's conduction-band bottom.", "At a charge of −1, it has 2 C at 1.33 to 1.37 Å, where O had 2 C at 1.36 Å. At a charge of 0, with one unpaired electron and 70% of the atoms' spin on five C and one N, it has 2 C at 1.32 to 1.37 Å, where O had 2 C at 1.36 Å. At a charge of +1, it has 2 C at 1.31 to 1.38 Å, where O had 2 C at 1.36 Å, and lies 0.3 Å off the site.", "At a charge of +1, DD-RSH-CAM leaves a force of 1.4 eV/Å, net of any in the perfect cell, on an atom, so that state might gain up to some tenths of an eV by relaxing."]}, "run_times": {"this_property": ["Our DFT code, r²SCAN DFPT permittivity and Born charges with their ground state (74 atoms, 36 k-points, further k-points of its own for the field's response): 99 s on 16 vCPUs (Intel Xeon).", "Our DFT code, RPA@r²SCAN dielectric matrix at one q-point with its ground state (74 atoms, 2 k-points, 3,104 empty bands, 100 eV screening cutoff): 10 min on 16 vCPUs (Intel Xeon).", "Our DFT code, DD-RSH-CAM single point (74 atoms, 12 k-points): 6.4 min on 32 vCPUs (Intel Xeon).", "Our DFT code, DD-RSH-CAM's screened stand-in single point with band energies (74 atoms, 12 k-points, bands at 1 k-point): 6.7 min on 32 vCPUs (Intel Xeon).", "Our DFT code, r²SCAN single point, 2 runs (74 atoms): 19 s (16 k-points) and 40 s (60 k-points) on 16 vCPUs (Intel Xeon).", "Our DFT code, r²SCAN single point with band energies, 3 runs (74 atoms): from 35 s (16 k-points, bands at 15 k-points) to 62 s (16 k-points, bands at 77 k-points) on 16 vCPUs (Intel Xeon), summing to 2.3 min.", "Our DFT code, HSE06 single point with band energies (74 atoms, 12 k-points, bands at 1 k-point): 4.8 min on 32 vCPUs (Intel Xeon).", "Our DFT code, r²SCAN DFPT Γ-point phonons, permittivity and Born charges with their ground state (74 atoms, 36 k-points, further k-points of its own for the field's response): 12 min on 16 vCPUs (Intel Xeon).", "pydefect, finite-size charge corrections, 14 runs: 2 to 4 s each on 4 vCPUs, summing to 36 s.", "Its runs, timed or not, include those on the perfect crystal, and the semilocal search for the defect's structures."]}}